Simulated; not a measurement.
{"formula": "CaZn2As2", "space_group": "P-3m1", "property": "point defect", "of": {"defect": "La on Ca's site"}, "method": {"name": "r²SCAN supercell at one k-point, searched from several starting structures in PBEsol, corrected for its size, and set against HSE06's band edges", "program": "VASP 6.6.1, with our DFT code for the band edges and the permittivity, and pydefect 0.10.1 for the correction", "known_error": "Twenty donors' levels were 0.15 eV from measured ones on average, but the seven deeper than 0.1 eV were 0.4 off and the worst 1.4; formation energies were 0.5 eV off for Schottky and Frenkel pairs, nearly all in halides, and a like calculation of neutral oxygen vacancies was 0.8 eV off."}, "notes": ["Charges from +1 to −1 were calculated, in a supercell of 50 atoms whose images lie 10.0 Å apart. There, at one mean-value k-point, away from Γ, VASP relaxed ten defect structures with PBEsol, and then, with r²SCAN, the best at each charge that the defect held. A relaxation stops, often at its first step in the second functional, once it is predicted to gain under 4 meV more in the first or 8 meV in the second, and that gain is counted. One that runs out of steps may have up to 50 meV left. The size correction (after Kumagai and Oba) uses a static permittivity of 18 to 21 by axis.", "Only the nearest neighbours are listed, so longer bonds may be left out."], "caution": "Some of these results are doubtful; see the notes after them.", "structure": {"cell": {"a": 4.146, "c": 6.99}, "sites": [["Ca", "1a", 0, 0, 0], ["Zn", "2d", "1/3", "2/3", 0.3691], ["As", "2d", "1/3", "2/3", 0.7404]], "relaxed_in": "r²SCAN", "starting_structure": "a measured one from the Crystallography Open Database"}, "values": {"host_band_gap_eV": 1.28, "stable_charges": [1, 0], "transition_levels": [{"charges": "+1/0", "above_valence_band_eV": 1.27, "below_conduction_band_eV": 0.01, "kind": "shallow donor"}], "formation_energy_with_fermi_level_at_valence_band_top_eV": {"+1": -0.36, "0": 0.91}, "formation_energy_with_fermi_level_in_mid_gap_eV": 0.28, "growth_for_these_energies": {"favours_the_defect": "most", "chemical_potentials_from_elements_at_0_K_eV": {"La": -3.05, "Ca": -2.7}, "in_equilibrium_with": ["solid LaAs from the Materials Project", "solid LaZn₁₃ from the Materials Project", "solid LaZn₃As₃ from the Materials Project"]}}, "ground_state": {"method": "r²SCAN", "program": "our DFT code", "energy_above_hull_meV_per_atom": 0, "magnetic_order": "none"}, "notes_on_the_results": {"notes": ["Aligned by the mean electrostatic potential, HSE06's valence-band top lies 0.18 eV below r²SCAN's, and its conduction-band bottom 0.24 eV above r²SCAN's, whose gap is 0.87 eV with the supercell's settings. Unless it is said below, a deep level stays put while those edges move, so its depth changes by that edge's shift.", "The level (+1/0) is shallow: no deeper state of its electron was found by a search that began in PBEsol, and a hydrogen-like model with a calculated band mass of 0.2 free-electron masses binds it by under 0.01 eV.", "At a charge of +1, it has 6 As at 3.01 to 3.05 Å and 6 Zn at 3.50 to 3.54 Å, where Ca had 6 As at 3.00 Å and 6 Zn at 3.52 Å.", "Where La has a partly filled d or f shell, its levels are less sure, since r²SCAN misplaces such a shell. At a charge of −1 the extra electrons spread widely from each of the search's usual starting structures that settled in PBEsol, whose conduction band lies too low. So four distorted starting structures were relaxed again at a k-point where that band lies 0.42 eV higher. None gave a settled structure with those electrons localised in the gap. A DX centre isn't ruled out.", "With the Fermi level less than 0.36 eV above the valence-band top its energy is below zero, so it would form until it had pushed the Fermi level back.", "The remaining notes are on the crystal's structure and ground state.", "At its size, the gap in r²SCAN is typically 20 to 40% too narrow, by our tests, and can be under half the real one."]}, "run_times": {"this_property": ["Our DFT code, r²SCAN single point (5 atoms, 144 k-points): 6 s on 4 vCPUs (AMD EPYC).", "Our DFT code, HSE06 single point with band energies (5 atoms, 196 k-points, bands at 1 k-point): 22 s on 16 vCPUs (AMD EPYC).", "Our DFT code, r²SCAN single point with band energies (5 atoms, 240 k-points, bands at 4 k-points): 5 s on 4 vCPUs (AMD EPYC).", "Our DFT code, r²SCAN DFPT Γ-point phonons, permittivity and Born charges with their ground state (5 atoms, 243 k-points, 1,125-point k-mesh for the density and further k-points of its own for the field's response): 39 s on 16 vCPUs (AMD EPYC).", "pydefect, finite-size charge corrections, 9 runs: 2 to 3 s each on 4 vCPUs (AMD EPYC), summing to 23 s.", "Its runs, timed or not, include those on the perfect crystal, and any on an element, but not those behind its hull of competing phases."]}}